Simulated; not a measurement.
{"formula": "LaOF", "space_group": "P4/nmm", "property": "point defect", "of": {"defect": "F vacancy"}, "method": {"name": "DD-RSH-CAM supercell at one k-point, with the atoms held where r²SCAN left them after a search in PBEsol, and corrected for its size", "program": "VASP 6.6.1, with our DFT code for the band gap and the permittivities, and pydefect 0.10.1 for the correction", "known_error": "Seven anion vacancies' levels were 0.2 eV from measured ones on average."}, "notes": ["Charges from +1 to −3 were calculated, in a supercell of 48 atoms whose images lie 10.0 Å apart. There, at one mean-value k-point, away from Γ, VASP relaxed twelve defect structures with PBEsol, and then, with r²SCAN, the best at each charge that the defect held. A relaxation stops, often at its first step in the second functional, once it is predicted to gain under 4 meV more in the first or 8 meV in the second, and that gain is counted. One that runs out of steps may have up to 50 meV left. The size correction (after Kumagai and Oba) uses a static permittivity of 11.1 to 15.7 by axis.", "Each charge's spin was chosen in PBEsol, at a k-point that splits degenerate levels, so a higher one may be the true one.", "In our tests on nine oxides of Zn, Cd or main-group metals, DD-RSH-CAM's gap was always wider than the measured one, by 0.7 eV on average. So this gap may be too wide, and levels may lie nearer one edge or both than is given.", "The remaining notes are on the crystal's structure and ground state.", "The gap in r²SCAN is typically 20 to 30% too narrow, by our tests."], "caution": "Some of these results are doubtful; see the notes after them.", "structure": {"origin_choice": 2, "cell": {"a": 4.076, "c": 5.827}, "sites": [["La", "2c", 0.25, 0.25, 0.2156], ["O", "2a", 0.75, 0.25, 0], ["F", "2b", 0.75, 0.25, 0.5]], "relaxed_in": "r²SCAN", "starting_structure": "a calculated one from the Materials Project"}, "values": {"host_band_gap_eV": 8.06, "stable_charges": [1, 0, -1], "further_charges_may_be_stable": true, "transition_levels": [{"charges": "+1/0", "above_valence_band_eV": 5.51, "below_conduction_band_eV": 2.55}, {"charges": "0/-1", "above_valence_band_eV": 6.44, "below_conduction_band_eV": 1.62}]}, "ground_state": {"method": "r²SCAN", "program": "our DFT code", "energy_above_hull_meV_per_atom": 0, "magnetic_order": "none"}, "notes_on_the_results": {"notes": ["VASP then ran DD-RSH-CAM on five of the defect's structures and on the perfect cell, with the atoms held. Those are the states that were stable in r²SCAN or might become so, and the hybrid hasn't tested any other charge. The valence-band top is the perfect cell's highest level, moved by r²SCAN's step from its k-point to the true top, and the gap of 8.1 eV is DD-RSH-CAM's by our DFT code. DD-RSH-CAM's share of exact exchange falls from 100% at short range to 30% at long range, which is the inverse of the crystal's electronic permittivity, and is half way between at 0.3 Å.", "The study in r²SCAN has these doubts. A charge more negative than −1 would be unusual for this defect, and isn't counted. With the Fermi level at the conduction-band bottom, O on F's site and a distant vacancy of O together cost 0.9 eV less, so there this vacancy may turn into such a pair. Whether a charge more negative than −1 is stable isn't known, since that turns on an energy that this method can't give. The hybrid ran only on its structures, so a level beside a charge of −2 isn't settled here either.", "As the Fermi level rises through the gap, the defect's charge seems to go from +1 to 0, then −1, then −2, then −3. (+1/0) lies 5.51 eV above the valence-band top and 2.55 eV below the conduction-band bottom. (0/−1) lies 6.44 eV above the valence-band top and 1.62 eV below the conduction-band bottom. (−1/−2) isn't settled, and came out 7.02 eV above the valence-band top and 1.04 eV below the conduction-band bottom. (−2/−3) isn't settled, and came out 7.03 eV above the valence-band top and 1.02 eV below the conduction-band bottom.", "Counting from the valence-band top, the study from r²SCAN's energies, in HSE06's gap of 6.4 eV, has (+1/0) at 4.20 eV; (0/−1) at 5.33 eV; (−1/−2) at 5.61 eV; (−2/−3) at 5.69 eV. That puts (+1/0) 2.16 eV, (0/−1) 1.03 eV, (−1/−2) 0.75 eV and (−2/−3) 0.68 eV below HSE06's conduction-band bottom. Not all of that study's levels are settled.", "At a charge of +1, its 4 nearest La (at first 2.63 Å away) move about 0.15 Å outwards, its 4 nearest F (at first 2.88 Å away) move about 0.2 Å inwards, and its 2 nearest O (at first 2.91 Å away) move about 0.15 Å inwards. At a charge of 0, with one unpaired electron and 73% of the atoms' spin on four La, its 4 nearest La (at first 2.63 Å away) move by under 0.05 Å on average, its 4 nearest F (at first 2.88 Å away) move by under 0.05 Å on average, and its 2 nearest O (at first 2.91 Å away) move by under 0.05 Å on average. At a charge of −1, its 4 nearest La (at first 2.63 Å away) move about 0.05 Å inwards, its 4 nearest F (at first 2.88 Å away) move about 0.1 Å outwards, and its 2 nearest O (at first 2.91 Å away) move by under 0.05 Å on average. At a charge of −2, with one unpaired electron and 44% of the atoms' spin on two La, its 4 nearest La (at first 2.63 Å away) move about 0.1 Å inwards, its 4 nearest F (at first 2.88 Å away) move about 0.15 Å outwards, and its 2 nearest O (at first 2.91 Å away) move about 0.05 Å outwards. At a charge of −3, with two unpaired electrons, its 4 nearest La (at first 2.63 Å away) move about 0.15 Å inwards, its 4 nearest F (at first 2.88 Å away) move about 0.2 Å outwards, and its 2 nearest O (at first 2.91 Å away) move about 0.1 Å outwards.", "Much of the conduction-band bottom lies on La, whose 4f levels r²SCAN misplaces, so the defect's levels are less sure than usual. At a charge of −2 or −3 the defect has more electrons than its kind usually holds. The extra electrons may be trapped on the host's atoms beside it, and no run shows whether they would be lower if trapped far away."]}, "run_times": {"this_property": ["Our DFT code, r²SCAN DFPT permittivity and Born charges with their ground state (6 atoms, 96 k-points, further k-points of its own for the field's response): 10 s on 4 vCPUs (Intel Xeon).", "Our DFT code, RPA@r²SCAN dielectric matrix at one q-point with its ground state (6 atoms, 4 k-points, 869 empty bands, 150 eV screening cutoff): 10 s on 4 vCPUs (AMD EPYC).", "Our DFT code, DD-RSH-CAM single point (6 atoms, 64 k-points): 12 s on 16 vCPUs (AMD EPYC).", "Our DFT code, DD-RSH-CAM's screened stand-in single point with band energies (6 atoms, 64 k-points, bands at 4 k-points): 28 s on 16 vCPUs (AMD EPYC).", "Our DFT code, r²SCAN single point (6 atoms, 96 k-points): 8 s on 4 vCPUs (Intel Xeon).", "Our DFT code, HSE06 single point with band energies (6 atoms, 64 k-points, bands at 4 k-points): 23 s on 16 vCPUs (AMD EPYC).", "Our DFT code, r²SCAN single point with band energies (6 atoms, 245 k-points, bands at 4 k-points): 9 s on 4 vCPUs (Intel Xeon).", "Our DFT code, r²SCAN DFPT Γ-point phonons, permittivity and Born charges with their ground state (6 atoms, 96 k-points, further k-points of its own for the field's response): 34 s on 4 vCPUs (Intel Xeon).", "pydefect, finite-size charge corrections, 17 runs: 2 to 3 s each on 4 vCPUs, summing to 38 s.", "Its runs, timed or not, include those on the perfect crystal, and the semilocal search for the defect's structures."]}}